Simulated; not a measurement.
{"material": "amorphous SiO₂/largely crystalline HfO₂ with an oxide layer of 50% Cs and 50% Hg", "family": "dipole layers between amorphous silica and largely crystalline hafnia", "design": {"dopant": "Hg", "codopant": "Cs", "share": 50}, "added_cations_1e14_per_cm2": {"Cs": 3.63, "Hg": 3.63}, "method": "Learned potentials made this structure. NEP89 quenched the two films, and PET-MAD relaxed them, and then, with every mass set to 25 u, melted the middle of the stack at 5000 K, held it at 3200 K for 4.5 ps, cooled it to 1400 K in 9 ps and then to 100 K, and relaxed it. r²SCAN at 500 eV (PAW, Γ point, dipole correction) then relaxed it for up to 12 steps, towards 0.12 eV/Å. Atoms tagged 0 stayed where the potentials put them, and those tagged 2 moved as one body. The undoped stacks' and crystalline oxides' values were calculated beforehand in the DFT code, with the same PAW files. A threshold shift is the vacuum step of a blank, which is the same stack with a layer of HfO₂, less this stack's.", "check_against_measurements": "This method missed its check: for six elements, differences between mean shifts were 0.32 V off, where 0.25 was allowed and predicting no change gives 0.44. That supports a large change's direction, and not its size. The other quantities are unchecked. No measured shift was compared for Cs. No measured shift was compared for Hg.", "limits": "There is no silicon channel, gate metal or fixed charge, and the layer was put at the interface by hand. The potentials have no explicit long-range electrostatics. PET-MAD's energies favour large dipoles more than r²SCAN's do, so it probably exaggerates differences between layers. The slab's free faces can set its gap. The melt's height is fixed by an assumed volume for each oxide, which the added thickness mostly repeats.", "note": "This is one small glass. Its step scatters from glass to glass by 0.6 to 1.2 V, depending on the layer, so only the mean of many is a prediction. A state's shares are as the DFT code divides it among the atoms, and another division would give other shares.", "zero_of_the_shifts": "The blank only adds HfO₂ to HfO₂, which should shift nothing, yet its vacuum step lies 0.26 ± 0.05 V from that of the stack with no layer, for an unknown cause. So the zero of these shifts is unsure by about that much, and those from the blank were mostly more negative than the measured ones.", "threshold_shift_of_all_cells_V": {"mean": -1.656, "standard_error": 0.107, "cells": 99, "mean_from_the_stack_with_no_layer": -1.392}, "left_out_of_the_mean_because": "the gap was under 0.2 eV", "r2SCAN": {"vacuum_step_hafnia_less_silica_eV": 0.831, "slab_gap_eV": 0.013, "highest_filled_state_shares": {"O": 0.61, "Si": 0.01, "Hf": 0.02, "Cs": 0.01, "Hg": 0.35}, "lowest_empty_state_shares": {"O": 0.77, "Si": 0.01, "Hf": 0.03, "Cs": 0.01, "Hg": 0.18}, "threshold_shift_V": -2.508, "largest_force_left_eV_per_angstrom": 0.162, "dopants": {"Cs": {"effective_coordination_number": 6.35, "oxygen_bond_angstrom": 3.122, "share_of_its_oxygens_on_Si": 0.22, "share_of_its_oxygens_on_Hf": 0.74}, "Hg": {"effective_coordination_number": 1.99, "oxygen_bond_angstrom": 2.086, "share_of_its_oxygens_on_Si": 0.33, "share_of_its_oxygens_on_Hf": 0.5}}, "Si_O_Si_bridges": 47, "oxygens_on_one_Si": 2, "O_O_bonds": 0}, "structure_from_the_learned_potentials": {"cell_angstrom": [10.5, 10.5, 30.0], "elements": "O O O O Si O O Si Si Si O O Si O O O O Si Si O O O O O Si Si O Si O O O O O Si Si Si O Si Si Si Si O O O O O O Si O O O O O O O O O O Si Si Si O O Si O O Si O O O Si O O O Hf O O Hf O O O Hf O O Hf O Hf Hf O O O O Hf Hf Hf O O O Hf Hf O O O O O O O Hf Hf Hf Hf O O Hf Hf O O O O Hf O O Hf Hf O Hf O Hf O O O Hf O O O O O O Hf O O O O O O Cs Cs Hg Hg O Hg O Cs O O Hg O Cs", "tags": "01001011111001110110111010011010100000000111001001101010000100000110111021211212122221222112111221122222221111111222111112112112121212122222121111111111111111", "positions_angstrom": [[6.782, 2.084, 7.556], [9.496, 8.313, 10.61], [2.41, 1.189, 8.354], [6.141, 0.869, 5.316], [1.302, 6.478, 12.272], [6.708, 7.78, 6.585], [5.441, 7.263, 12.376], [9.17, 1.072, 11.993], [10.37, 5.124, 9.864], [6.573, 8.327, 11.879], [2.387, 3.115, 12.002], [4.824, 8.987, 5.437], [7.979, 6.825, 7.003], [4.858, 2.034, 12.06], [4.575, 6.09, 10.101], [0.892, 6.032, 10.751], [10.348, 5.186, 8.238], [2.519, 0.373, 9.75], [8.449, 7.303, 9.898], [9.706, 1.882, 7.959], [1.474, 1.162, 10.68], [7.98, 8.268, 12.72], [8.88, 5.751, 10.254], [5.014, 4.557, 7.753], [5.322, 0.699, 11.189], [10.426, 5.354, 6.623], [1.465, 5.712, 6.171], [0.991, 2.568, 11.336], [2.11, 9.345, 9.406], [2.702, 5.34, 8.449], [0.268, 3.612, 10.315], [10.083, 3.88, 6.066], [10.392, 2.137, 12.434], [9.359, 0.531, 8.793], [7.016, 2.098, 5.943], [4.957, 0.007, 6.045], [5.346, 5.989, 5.495], [6.513, 0.741, 8.413], [1.21, 9.049, 8.077], [5.143, 7.518, 6.104], [9.977, 2.309, 6.412], [6.972, 7.762, 10.397], [9.824, 10.134, 12.566], [1.226, 5.358, 13.412], [9.336, 6.486, 6.127], [7.905, 10.429, 8.432], [3.891, 0.225, 10.559], [2.366, 6.455, 7.322], [0.948, 1.643, 6.077], [5.902, 9.832, 11.89], [6.177, 1.168, 9.918], [7.331, 5.355, 7.192], [0.293, 7.712, 12.747], [8.602, 1.874, 5.603], [4.031, 3.551, 9.985], [1.222, 7.476, 7.867], [6.362, 3.542, 5.543], [3.753, 7.246, 6.968], [2.174, 0.802, 6.757], [4.33, 6.284, 11.715], [5.979, 4.816, 6.473], [10.334, 9.829, 8.352], [5.356, 10.391, 7.642], [4.13, 4.898, 9.07], [1.809, 9.721, 6.729], [2.888, 6.951, 12.105], [3.954, 3.329, 11.603], [3.577, 0.885, 5.937], [9.313, 0.921, 10.35], [4.428, 4.737, 12.301], [9.525, 8.598, 12.211], [8.545, 7.534, 8.323], [7.595, 5.584, 22.857], [5.82, 3.864, 20.419], [2.343, 6.704, 23.154], [2.214, 5.89, 17.01], [8.329, 4.128, 19.804], [9.345, 1.452, 23.155], [7.654, 10.382, 19.814], [7.593, 8.111, 22.665], [0.975, 7.784, 18.582], [4.093, 4.12, 24.254], [4.085, 2.863, 22.671], [5.844, 8.076, 24.617], [2.343, 1.455, 23.155], [2.148, 9.493, 16.448], [5.845, 6.702, 23.149], [4.093, 9.369, 24.252], [2.346, 5.27, 24.684], [0.915, 0.865, 18.625], [9.818, 9.42, 20.481], [0.59, 8.11, 22.668], [0.634, 0.493, 20.546], [5.819, 0.116, 18.965], [4.131, 2.656, 20.396], [5.847, 5.268, 24.677], [0.592, 2.861, 22.672], [3.404, 3.958, 19.091], [3.986, 5.163, 17.633], [5.844, 1.453, 23.154], [9.344, 2.825, 24.625], [2.341, 8.077, 24.623], [5.844, 0.017, 24.68], [2.345, 0.019, 24.681], [4.093, 0.338, 22.861], [7.593, 2.86, 22.669], [9.28, 6.92, 21.022], [6.287, 7.518, 17.199], [7.551, 2.334, 20.284], [7.682, 8.549, 20.582], [2.591, 0.528, 17.686], [6.038, 5.486, 17.953], [2.343, 1.822, 16.144], [0.593, 9.366, 24.252], [7.594, 9.365, 24.25], [9.344, 0.015, 24.682], [5.601, 9.149, 20.425], [6.233, 9.513, 17.356], [7.739, 7.19, 15.925], [2.676, 7.829, 17.458], [7.506, 7.422, 18.932], [7.594, 0.336, 22.863], [6.866, 5.449, 19.799], [3.767, 8.266, 20.441], [9.343, 8.074, 24.62], [0.567, 7.831, 20.5], [2.337, 1.68, 21.035], [7.595, 4.119, 24.25], [4.459, 7.225, 16.46], [9.343, 5.268, 24.679], [3.878, 6.912, 18.971], [0.594, 4.117, 24.256], [2.299, 6.842, 21.097], [5.843, 2.828, 24.622], [5.751, 1.426, 21.001], [0.594, 0.334, 22.862], [0.596, 5.583, 22.863], [2.342, 2.827, 24.627], [9.346, 6.702, 23.15], [4.085, 8.113, 22.667], [9.444, 1.614, 21.004], [4.093, 5.586, 22.862], [6.051, 6.758, 21.087], [3.606, 9.409, 18.622], [4.154, 1.401, 18.748], [2.341, 10.229, 13.696], [0.616, 4.336, 19.879], [2.758, 4.839, 14.69], [0.67, 2.878, 16.163], [7.762, 1.479, 12.525], [8.193, 4.334, 13.014], [1.99, 9.41, 20.724], [6.474, 2.222, 15.559], [9.332, 3.576, 16.239], [4.24, 4.207, 15.876], [8.671, 5.438, 15.994], [6.869, 1.85, 18.511], [9.394, 9.601, 17.216]]}, "structure_after_r2SCAN": {"cell_angstrom": [10.5, 10.5, 30.0], "elements": "O O O O Si O O Si Si Si O O Si O O O O Si Si O O O O O Si Si O Si O O O O O Si Si Si O Si Si Si Si O O O O O O Si O O O O O O O O O O Si Si Si O O Si O O Si O O O Si O O O Hf O O Hf O O O Hf O O Hf O Hf Hf O O O O Hf Hf Hf O O O Hf Hf O O O O O O O Hf Hf Hf Hf O O Hf Hf O O O O Hf O O Hf Hf O Hf O Hf O O O Hf O O O O O O Hf O O O O O O Cs Cs Hg Hg O Hg O Cs O O Hg O Cs", "tags": "01001011111001110110111010011010100000000111001001101010000100000110111021211212122221222112111221122222221111111222111112112112121212122222121111111111111111", "positions_angstrom": [[6.782, 2.084, 7.556], [9.43, 8.373, 10.602], [2.41, 1.189, 8.354], [6.141, 0.869, 5.316], [1.21, 6.494, 12.135], [6.708, 7.78, 6.585], [5.389, 7.274, 12.378], [9.225, 1.087, 11.978], [10.355, 5.173, 9.848], [6.538, 8.318, 11.885], [2.418, 3.117, 11.999], [4.824, 8.987, 5.437], [7.979, 6.825, 7.003], [4.885, 2.034, 12.053], [4.548, 6.084, 10.119], [0.88, 6.202, 10.567], [10.348, 5.186, 8.238], [2.489, 0.384, 9.757], [8.42, 7.319, 9.899], [9.706, 1.882, 7.959], [1.447, 1.203, 10.66], [7.953, 8.248, 12.732], [8.864, 5.774, 10.267], [5.014, 4.557, 7.753], [5.287, 0.682, 11.179], [10.426, 5.354, 6.623], [1.465, 5.712, 6.171], [1.012, 2.617, 11.34], [2.094, 9.354, 9.412], [2.702, 5.34, 8.449], [0.291, 3.687, 10.35], [10.083, 3.88, 6.066], [10.41, 2.16, 12.43], [9.359, 0.531, 8.793], [7.016, 2.098, 5.943], [4.957, 0.007, 6.045], [5.346, 5.989, 5.495], [6.513, 0.741, 8.413], [1.21, 9.049, 8.077], [5.143, 7.518, 6.104], [9.977, 2.309, 6.412], [6.938, 7.76, 10.4], [9.765, 10.15, 12.588], [0.856, 5.231, 13.038], [9.336, 6.486, 6.127], [7.905, 10.429, 8.432], [3.855, 0.225, 10.576], [2.366, 6.455, 7.322], [0.948, 1.643, 6.077], [5.91, 9.843, 11.891], [6.152, 1.152, 9.916], [7.331, 5.355, 7.192], [0.29, 7.761, 12.69], [8.602, 1.874, 5.603], [4.041, 3.546, 9.981], [1.222, 7.476, 7.867], [6.362, 3.542, 5.543], [3.753, 7.246, 6.968], [2.174, 0.802, 6.757], [4.296, 6.259, 11.738], [5.979, 4.816, 6.473], [10.334, 9.829, 8.352], [5.356, 10.391, 7.642], [4.13, 4.898, 9.07], [1.809, 9.721, 6.729], [2.826, 6.852, 12.131], [3.978, 3.331, 11.6], [3.577, 0.885, 5.937], [9.307, 0.931, 10.35], [4.463, 4.718, 12.319], [9.487, 8.615, 12.204], [8.545, 7.534, 8.323], [6.181, 5.596, 22.661], [4.477, 3.92, 20.186], [0.929, 6.716, 22.958], [1.038, 5.865, 16.772], [6.977, 4.122, 19.586], [7.931, 1.464, 22.959], [6.253, 10.544, 19.598], [6.179, 8.123, 22.469], [-0.373, 7.728, 18.369], [2.679, 4.132, 24.058], [2.671, 2.875, 22.475], [4.43, 8.088, 24.421], [0.929, 1.467, 22.959], [0.819, 9.54, 16.319], [4.431, 6.714, 22.953], [2.679, 9.381, 24.056], [0.932, 5.282, 24.488], [-0.481, 0.896, 18.45], [8.412, 9.43, 20.247], [-0.824, 8.122, 22.472], [-0.742, 0.509, 20.375], [4.355, 0.128, 18.836], [2.738, 2.701, 20.28], [4.433, 5.28, 24.481], [-0.822, 2.873, 22.476], [1.964, 4.006, 19.02], [2.69, 5.153, 17.631], [4.43, 1.464, 22.958], [7.93, 2.837, 24.429], [0.927, 8.089, 24.427], [4.43, 0.028, 24.484], [0.931, 0.03, 24.485], [2.679, 0.35, 22.665], [6.179, 2.872, 22.473], [7.835, 6.94, 20.79], [4.912, 7.62, 17.049], [6.186, 2.389, 20.18], [6.406, 8.67, 20.427], [1.219, 0.572, 17.572], [4.741, 5.613, 17.832], [1.119, 1.893, 16.047], [-0.821, 9.378, 24.056], [6.18, 9.377, 24.054], [7.93, 0.027, 24.486], [4.301, 9.171, 20.305], [4.856, 9.62, 17.183], [6.384, 7.357, 15.738], [1.355, 7.839, 17.277], [6.125, 7.553, 18.799], [6.18, 0.348, 22.667], [5.589, 5.545, 19.66], [2.438, 8.241, 20.304], [7.929, 8.086, 24.424], [-0.799, 7.833, 20.288], [0.941, 1.686, 20.827], [6.181, 4.13, 24.054], [3.145, 7.42, 16.192], [7.929, 5.28, 24.483], [2.585, 6.958, 18.749], [-0.82, 4.129, 24.06], [0.924, 6.853, 20.874], [4.429, 2.84, 24.426], [4.342, 1.461, 20.806], [-0.82, 0.346, 22.666], [-0.818, 5.594, 22.667], [0.928, 2.839, 24.431], [7.932, 6.713, 22.954], [2.671, 8.124, 22.471], [8.055, 1.631, 20.814], [2.679, 5.598, 22.666], [4.493, 6.742, 20.869], [2.297, 9.455, 18.501], [2.786, 1.476, 18.587], [2.283, 9.99, 13.923], [-0.764, 4.312, 19.801], [2.058, 4.7, 14.576], [-0.486, 3.004, 15.768], [7.814, 1.549, 12.522], [7.835, 3.81, 12.929], [0.588, 9.407, 20.503], [5.472, 2.339, 15.615], [8.234, 3.86, 15.342], [3.294, 4.109, 15.981], [7.418, 5.689, 15.642], [5.515, 1.852, 18.354], [8.081, 9.636, 16.983]]}, "run_times": ["melt and quench of 2 cells with the learned potential PET-MAD, 64 runs (158 atoms): 2,548 to 8,130 s each on 4 vCPUs (AMD EPYC, Intel Xeon).", "r²SCAN relaxation, 119 runs (158 atoms): 164 to 1,508 s each on 16 vCPUs (AMD EPYC, Intel Xeon).", "HSE06 single point, 3 runs (158 atoms): 474 to 675 s each on 16 vCPUs (AMD EPYC)."]}